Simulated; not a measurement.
{"formula": "Bi3TaO7", "space_group": "P-1", "property": "point defect", "of": {"defect": "Pb on Bi's site", "site": ["Bi", "2i", 0.267, 0.5361, 0.8718]}, "method": {"name": "DD-RSH-CAM supercell at one k-point, with the atoms held where r²SCAN left them after a search in PBEsol, and corrected for its size", "program": "VASP 6.6.1, with our DFT code for the band gap and the permittivities, and pydefect 0.10.1 for the correction", "known_error": "Four deep acceptors' levels were 0.4 to 1.2 eV deeper than measured."}, "notes": ["Spin–orbit coupling is left out, and could move a level in the 6p shell of Pb by half an eV or more, though hardly one in its 6s shell.", "Only the nearest neighbours are listed, so longer bonds may be left out.", "The remaining notes are on the crystal's structure and ground state.", "With spin–orbit coupling a gap in r²SCAN is usually too narrow, so it needn't be nearer the real one than the gap without."], "caution": "Some of these results are doubtful; see the notes after them.", "structure": {"cell": {"a": 6.668, "b": 6.979, "c": 7.626, "alpha": 73.2, "beta": 88.99, "gamma": 75.71}, "sites": [["Bi", "2i", 0.2596, 0.4903, 0.3798], ["Bi", "2i", 0.267, 0.5361, 0.8718], ["Bi", "2i", 0.4866, 0.0135, 0.7562], ["Ta", "1a", 0, 0, 0], ["Ta", "1b", 0, 0, 0.5], ["O", "2i", 0.0894, 0.9333, 0.7672], ["O", "2i", 0.1055, 0.6987, 0.1249], ["O", "2i", 0.1008, 0.6979, 0.5294], ["O", "2i", 0.2748, 0.0418, 0.4347], ["O", "2i", 0.2743, 0.0522, 0.0319], ["O", "2i", 0.4734, 0.3346, 0.1298], ["O", "2i", 0.4743, 0.3807, 0.689]], "relaxed_in": "r²SCAN", "starting_structure": "a guess, made by putting other elements into another crystal's structure, and relaxing or resizing it with learned potentials"}, "values": {"host_band_gap_eV": 4.31, "stable_charges": null, "transition_levels": [{"charges": "+1/-1", "above_valence_band_eV": null, "below_conduction_band_eV": null}]}, "ground_state": {"method": "r²SCAN", "program": "our DFT code", "energy_above_hull_meV_per_atom": 0, "magnetic_order": "none"}, "notes_on_the_results": {"notes": ["Charges from +1 to −1 were calculated, in a supercell of 66 atoms whose images lie 10.0 Å apart. There, at one mean-value k-point, away from Γ, VASP relaxed eleven defect structures with PBEsol, and then, with r²SCAN, the best at each charge that the defect held. A relaxation stops, often at its first step in the second functional, once it is predicted to gain under 4 meV more in the first or 8 meV in the second, and that gain is counted. One that runs out of steps may have up to 50 meV left. The size correction (after Kumagai and Oba) uses a static permittivity of 40 to 120 by axis. Of three sites it is on the one that is lowest at a charge of −1, by 0.38 and 0.67 eV in PBEsol. Its other charges were started only there, and on another site its levels may differ.", "VASP then ran DD-RSH-CAM on two of the defect's structures and on the perfect cell, with the atoms held. Those are the states that were stable in r²SCAN or might become so, and the hybrid hasn't tested any other charge. The valence-band top is the perfect cell's highest level, moved by r²SCAN's step from its k-point to the true top, and the gap of 4.3 eV is DD-RSH-CAM's by our DFT code. These values leave out spin–orbit coupling, which narrows the ground state's gap by 0.37 eV. DD-RSH-CAM's share of exact exchange falls from 100% at short range to 17% at long range, which is the inverse of the crystal's electronic permittivity, and is half way between at 0.4 Å. Where a band edge is made of d levels whose shell isn't full, DD-RSH-CAM's gap can be far too wide: by 1 to 3 eV in the monoxides from MnO to NiO (Liu et al., 2020, J. Phys.: Condens. Matter 32, 015502). In our tests it is 0.7 eV too wide in TiO₂, whose shell is empty, and in LiCoO₂, whose cobalt has no moment, it is 6.5 eV where HSE06 gives 4.2.", "As the Fermi level rises through the gap, the defect's charge seems to go from +1 to −1. (+1/−1) isn't settled: at a charge of 0, the search for a trapped hole found only one that has at most a quarter of its orbital on any one atom, and whose depth this method can't give. Such a carrier can still be a small polaron that one atom shares with its neighbours. By r²SCAN or r²SCAN+rVV10, with the self-interaction taken out, most that we examined had over two thirds of their orbital on seven atoms. Whatever that state's energy, the charges +1 and −1 cross 0.58 eV above the valence-band top and 3.72 eV below the conduction-band bottom, so the acceptor level is at least that deep. The charge of +1 may not be stable at all, since the state at a charge of 0 may lie lower.", "Counting from the valence-band top, the study from r²SCAN's energies, in HSE06's gap of 3.7 eV, has (+1/−1) unsettled at 0.09 eV.", "At a charge of −1, it has 6 O at 2.34 to 2.78 Å, where Bi had 6 O at 2.14 to 2.66 Å. At a charge of +1, it has 5 O at 2.38 to 2.87 Å, where Bi had 5 O at 2.14 to 2.62 Å, and lies 0.5 Å off the site, and 2 O atoms have moved 0.6 to 0.7 Å off their sites, and two O have formed a bond of 1.55 Å.", "At a charge of +1, DD-RSH-CAM leaves a force of 1.2 eV/Å, net of any in the perfect cell, on an atom, so that state might gain up to some tenths of an eV by relaxing.", "The remaining notes are on the crystal's structure and ground state.", "Learned potentials relaxed some other structures of this formula and put them higher, and DFT didn't calculate them, so one may still be lower.", "Without spin–orbit coupling, a wide gap in r²SCAN of an oxide of Bi is typically within about 10% of the measured edge of absorption."]}, "run_times": {"this_property": ["Our DFT code, r²SCAN DFPT permittivity and Born charges with their ground state (22 atoms, 36 k-points, further k-points of its own for the field's response): 31 s on 16 vCPUs (AMD EPYC).", "Our DFT code, RPA@r²SCAN dielectric matrix at one q-point with its ground state (22 atoms, 2 k-points, 1,371 empty bands, 150 eV screening cutoff): 55 s on 16 vCPUs (Intel Xeon).", "Our DFT code, DD-RSH-CAM single point (22 atoms, 18 k-points): 52 s on 16 vCPUs (AMD EPYC).", "Our DFT code, DD-RSH-CAM's screened stand-in single point with band energies (22 atoms, 18 k-points, bands at 5 k-points): 3.6 min on 16 vCPUs (Intel Xeon).", "Our DFT code, r²SCAN single point (22 atoms, 36 k-points): 19 s on 4 vCPUs (AMD EPYC).", "Our DFT code, HSE06 single point with band energies (22 atoms, 18 k-points, bands at 5 k-points): 1.8 min on 16 vCPUs (AMD EPYC).", "Our DFT code, r²SCAN single point with band energies (22 atoms, 75 k-points, bands at 4 k-points): 15 s on 16 vCPUs (Intel Xeon).", "Our DFT code, r²SCAN DFPT Γ-point phonons, permittivity and Born charges with their ground state (22 atoms, 36 k-points, further k-points of its own for the field's response): 92 s on 16 vCPUs (AMD EPYC).", "Our DFT code, r²SCAN DFPT Γ-point phonons with their ground state (22 atoms, 120 k-points): 3.4 min on 16 vCPUs (AMD EPYC).", "pydefect, finite-size charge corrections, 19 runs: 2 to 6 s each on 4 vCPUs, summing to 67 s.", "Its runs, timed or not, include those on the perfect crystal, and the semilocal search for the defect's structures."]}}